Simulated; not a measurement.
{"formula": "Tl5At2Br3", "space_group": "C2/m", "property": "relaxed structure and formation energy", "method": {"name": "r²SCAN+rVV10", "program": "our DFT code", "known_error": "On compounds with a large volume per atom in our tests, it missed measured formation enthalpies by 0.06 eV per atom and volumes by 1.7% on average."}, "notes": ["A learned potential took the relaxation's first steps, and DFT finished it. No distortion of lower symmetry was looked for, except any that an order of spins or orbitals brings, so the crystal may be unstable against one.", "The values with spin–orbit coupling rest on a further run, with no atom moved. All the others leave it out. In our tests on six compounds, our DFT code and VASP differed by 0.01 eV per atom on average in the coupling's effect on the formation energy.", "The hull is built from a list of measured and predicted phases of these elements, in the same method. Most of those were relaxed by a learned potential and then loosely by DFT, which in a few left the potential's cell as it was.", "A label such as Tl1 counts that element's sites, in the structure's order.", "Our list of phases has no other structure of this formula, so none was compared.", "Nearly all the compounds of At from which the hull is built are copies of like elements' compounds, so a missing competing phase is likelier than usual.", "Spin–orbit coupling, left out unless a result names it, is strong in At. In our r²SCAN tests it raised four astatides' formation energies by 0.2 eV per At atom, lowered KAtF₄'s by as much, and narrowed the astatides' gaps by up to 0.9 eV.", "Astatine has no stable isotope, so this crystal is radioactive.", "Without spin–orbit coupling, the gap in r²SCAN+rVV10 of a halide of Tl or Pb is typically about 10% too narrow.", "With spin–orbit coupling a gap in r²SCAN+rVV10 is usually too narrow, so it needn't be nearer the real one than the gap without."], "structure": {"cell": {"a": 17.159, "b": 4.72, "c": 11.966, "beta": 126.11}, "sites": [["Tl", "2a", 0, 0, 0], ["Tl", "4i", 0.0936, 0, 0.4217], ["Tl", "4i", 0.2894, 0, 0.1969], ["At", "4i", 0.3445, 0, 0.7366], ["Br", "2d", 0, 0.5, 0.5], ["Br", "4i", 0.1175, 0, 0.8659]], "relaxed_in": "r²SCAN+rVV10", "before_relaxation": {"source": "a guess, made by putting other elements into another crystal's structure, with its cell estimated from like compounds, by learned potentials and a fit to DFT's volumes", "space_group": "C2/m", "cell": {"a": 17.382, "b": 4.753, "c": 12.384, "beta": 126.43}, "sites": [["Tl", "2a", 0, 0, 0], ["Tl", "4i", 0.0894, 0, 0.416], ["Tl", "4i", 0.2934, 0, 0.1956], ["At", "4i", 0.3421, 0, 0.7366], ["Br", "2d", 0, 0.5, 0.5], ["Br", "4i", 0.1172, 0, 0.872]]}}, "values": {"formation_energy_eV_per_atom": -0.767, "energy_above_hull_meV_per_atom": 39, "band_gap_eV": 1.98, "gap_is_direct": true, "least_direct_gap_eV": 1.98, "density_g_per_cm3": 7.13, "volume_Å3_per_atom": 39.15, "magnetic_order": "none", "formation_energy_with_spin_orbit_eV_per_atom": -0.663, "band_gap_with_spin_orbit_eV": 1.46, "least_direct_gap_with_spin_orbit_eV": 1.48, "dimensions_of_bonding": 3, "is_polar": false, "nearest_neighbours_Å": {"Tl–Br": 3.18, "Tl–At": 3.56}, "neighbours": {"Tl1": "2 Br at 3.23 Å (180° apart) and 4 At at 3.57 Å [TlBr₂At₄ octahedron, angles 83 to 97°]", "Tl2": "3 Br (1 at 3.20 and 2 at 3.29 Å) and 3 At (2 at 3.56 and 1 at 3.69 Å) [TlBr₃At₃ octahedron, angles 83 to 100°]", "Tl3": "4 Br (2 at 3.18, 1 at 3.26 and 1 at 3.28 Å) and 2 At at 3.69 Å [TlBr₄At₂ octahedron, angles 79 to 100°]", "At": "7 Tl (2 at 3.56, 2 at 3.57 and 3 at 3.69 Å)", "Br1": "6 Tl (2 at 3.28 and 4 at 3.29 Å)", "Br2": "5 Tl at 3.18 to 3.26 Å"}, "lowest_mixture_of_other_formulas": [{"formula": "TlBr", "space_group": "Pm-3m", "share_of_atoms": 0.6, "formation_energy_eV_per_atom": -0.954, "structure_is_from": "the Materials Project"}, {"formula": "TlAt", "space_group": "Cmcm", "share_of_atoms": 0.4, "formation_energy_eV_per_atom": -0.584, "structure_is_by_analogy": true}], "energy_above_that_mixture_meV_per_atom": 39}, "notes_on_the_results": {"notes": ["Through its 2 Br, Tl1 shares corners with 8 Tl (Tl–Br–Tl 77 to 132°). Through its 3 Br, Tl2 shares edges with 3 Tl, and corners with 8 Tl (Tl–Br–Tl 84 to 180°). Through its 4 Br, Tl3 shares edges with 4 Tl, and corners with 9 Tl (Tl–Br–Tl 77 to 180°). That count leaves out At.", "The formation energy is relative to hcp Tl, solid At₂ (a calculated form, as the solid has never been made) and solid Br₂.", "The relaxed crystal is itself among the listed phases, one built by analogy with a form of Tl₅I₂Br₃.", "No moments survive from a start with parallel spins.", "The band gap is direct, at the zone-boundary point k = (0, 0, 0.5). Here k is in the reciprocal axes of the conventional cell."]}, "run_times": {"relaxation_and_ground_state": ["The learned potential PET-MAD, first guess at the structure, which DFT may not use (10 atoms): 10 s on 4 vCPUs (AMD EPYC).", "Our DFT code, r²SCAN+rVV10 single point, 2 runs (10 atoms, 24 k-points): 26 s and 82 s (spin-polarised) on 4 vCPUs (Intel Xeon).", "Our DFT code, r²SCAN+rVV10 relaxation, 2 runs (10 atoms): 56 s (108 k-points, 2 steps) and 3.2 min (24 k-points, 23 steps) on 16 vCPUs (Intel Xeon).", "Our DFT code, r²SCAN+rVV10 single point with band energies (10 atoms, 24 k-points, bands at 74 k-points): 20 s on 16 vCPUs (Intel Xeon).", "Our DFT code, r²SCAN+rVV10 single point with band energies (10 atoms, 24 k-points, bands at 22 k-points): 42 s on 4 vCPUs (Intel Xeon).", "Our DFT code, r²SCAN+rVV10+SOC single point with band energies, 2 runs (10 atoms, 24 k-points): 56 s (bands at 9 k-points) and 7.0 min (with a search for the band edges over many further k-points) on 16 vCPUs (Intel Xeon).", "Together these used 3.5 vCPU-hours."]}}